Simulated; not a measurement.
{"material": "amorphous SiO₂/largely crystalline HfO₂ with an oxide layer of 75% Be and 25% Sr", "family": "dipole layers between amorphous silica and largely crystalline hafnia", "design": {"dopant": "Be", "codopant": "Sr", "share": 25}, "added_cations_1e14_per_cm2": {"Be": 5.44, "Sr": 1.81}, "method": "Learned potentials made this structure. NEP89 quenched the two films, and PET-MAD relaxed them, and then, with every mass set to 25 u, melted the middle of the stack at 5000 K, held it at 3200 K for 4.5 ps, cooled it to 1400 K in 9 ps and then to 100 K, and relaxed it. r²SCAN at 500 eV (PAW, Γ point, dipole correction) then relaxed it for up to 12 steps, towards 0.12 eV/Å. Atoms tagged 0 stayed where the potentials put them, and those tagged 2 moved as one body. The undoped stacks' and crystalline oxides' values were calculated beforehand in the DFT code, with the same PAW files. A threshold shift is the vacuum step of a blank, which is the same stack with a layer of HfO₂, less this stack's.", "check_against_measurements": "This method missed its check: for six elements, differences between mean shifts were 0.32 V off, where 0.25 was allowed and predicting no change gives 0.44. That supports a large change's direction, and not its size. The other quantities are unchecked. No measured shift was compared for Be. Measured with Sr alone, in other stacks: the most negative of five caps of unknown dose (Kirsch et al., Applied Physics Letters, 2008), whose shifts were 0.25 to 0.6 V in size (Sivasubramani et al., VLSI Symposium 2007).", "limits": "There is no silicon channel, gate metal or fixed charge, and the layer was put at the interface by hand. The potentials have no explicit long-range electrostatics. PET-MAD's energies favour large dipoles more than r²SCAN's do, so it probably exaggerates differences between layers. The slab's free faces can set its gap. The melt's height is fixed by an assumed volume for each oxide, which the added thickness mostly repeats.", "note": "This is one small glass. Its step scatters from glass to glass by 0.6 to 1.2 V, depending on the layer, so only the mean of many is a prediction. A state's shares are as the DFT code divides it among the atoms, and another division would give other shares.", "zero_of_the_shifts": "The blank only adds HfO₂ to HfO₂, which should shift nothing, yet its vacuum step lies 0.26 ± 0.05 V from that of the stack with no layer, for an unknown cause. So the zero of these shifts is unsure by about that much, and those from the blank were mostly more negative than the measured ones.", "threshold_shift_of_all_cells_V": {"mean": -0.321, "standard_error": 0.072, "cells": 128, "mean_from_the_stack_with_no_layer": -0.056}, "r2SCAN": {"vacuum_step_hafnia_less_silica_eV": -1.367, "slab_gap_eV": 4.132, "highest_filled_state_shares": {"O": 0.95, "Si": 0.0, "Hf": 0.04, "Be": 0.0, "Sr": 0.0}, "lowest_empty_state_shares": {"O": 0.39, "Si": 0.0, "Hf": 0.61, "Be": 0.0, "Sr": 0.0}, "threshold_shift_V": 0.35, "largest_force_left_eV_per_angstrom": 0.223, "dopants": {"Be": {"effective_coordination_number": 2.95, "oxygen_bond_angstrom": 1.558, "share_of_its_oxygens_on_Si": 0.27, "share_of_its_oxygens_on_Hf": 0.67}, "Sr": {"effective_coordination_number": 5.93, "oxygen_bond_angstrom": 2.623, "share_of_its_oxygens_on_Si": 0.46, "share_of_its_oxygens_on_Hf": 0.77}}, "Si_O_Si_bridges": 43, "oxygens_on_one_Si": 10, "O_O_bonds": 0}, "structure_from_the_learned_potentials": {"cell_angstrom": [10.5, 10.5, 28.0], "elements": "O Si O O O Si Si Si Si O O Si O O O O Si O O O O O O Si O Si O O O O O Si O O O O Si O O Si O O Si O Si Si O O O Si Si Si Si O Si Si O Si O O O Si Si O O O O O O O O O O Hf O O O Hf Hf Hf O O O Hf O O O O Hf Hf Hf Hf O Hf Hf O O O O O Hf Hf O O O Hf Hf Hf O O O O O O O Hf O O O O O O O Hf O O Hf Hf Hf O O Hf O O O O Hf O O O O O O Hf O O O O Be O Be Sr Sr Be O Be Be O O Be", "tags": "1001110111111100000110001101011101111010101110000101000111010000011100012222111221212111111121221122212122212222111211122112121221112211221122121111111111111111", "positions_angstrom": [[6.205, 9.047, 14.139], [4.524, 10.298, 5.809], [1.972, 4.996, 6.355], [3.216, 10.411, 9.827], [4.076, 6.182, 10.296], [3.734, 2.847, 12.095], [3.104, 3.962, 6.925], [0.247, 5.831, 11.522], [5.83, 9.222, 11.157], [0.923, 8.55, 10.116], [9.929, 4.842, 12.435], [0.725, 8.712, 11.71], [4.636, 9.963, 11.955], [7.237, 3.65, 10.702], [4.598, 0.019, 7.447], [3.506, 0.895, 5.146], [0.924, 6.164, 6.82], [7.426, 4.479, 6.202], [9.435, 8.549, 8.519], [1.59, 5.297, 10.662], [7.282, 9.752, 11.483], [1.912, 10.171, 6.75], [0.801, 6.593, 8.389], [9.848, 1.529, 6.153], [0.691, 7.232, 12.395], [1.667, 3.398, 14.187], [3.828, 8.836, 5.585], [8.659, 1.496, 11.944], [4.62, 3.964, 6.258], [2.991, 3.651, 13.265], [3.577, 3.602, 10.687], [10.421, 7.557, 9.312], [3.237, 8.404, 8.103], [5.325, 2.615, 12.314], [1.131, 4.874, 14.558], [5.659, 5.181, 12.163], [3.172, 10.458, 11.454], [7.57, 10.186, 7.402], [7.495, 3.793, 13.359], [2.565, 8.672, 6.629], [9.883, 9.604, 12.001], [9.697, 3.078, 6.56], [6.472, 3.759, 12.147], [5.68, 7.701, 11.818], [5.533, 6.264, 10.989], [2.15, 1.126, 6.028], [9.974, 0.565, 7.466], [9.91, 5.659, 6.436], [6.497, 2.114, 6.789], [3.041, 4.941, 9.974], [7.138, 0.727, 6.218], [8.697, 0.05, 11.329], [8.919, 4.444, 6.908], [8.658, 4.427, 8.526], [4.135, 9.626, 8.732], [7.287, 4.621, 9.416], [5.452, 9.132, 9.579], [5.216, 3.846, 16.289], [6.092, 4.233, 8.404], [2.02, 9.573, 12.197], [2.488, 2.455, 6.924], [8.942, 10.105, 8.284], [6.124, 3.7, 6.861], [1.508, 7.546, 6.146], [8.492, 1.073, 5.374], [6.795, 6.103, 9.967], [8.867, 0.239, 9.74], [9.749, 6.558, 10.394], [3.309, 4.565, 8.39], [6.03, 0.002, 5.273], [0.724, 1.404, 5.296], [2.956, 1.436, 11.994], [3.64, 2.726, 21.036], [5.39, 3.842, 21.318], [0.144, 5.252, 20.836], [5.384, 5.213, 22.787], [0.823, 4.592, 17.034], [7.132, 0.019, 18.687], [7.152, 5.431, 18.564], [7.143, 1.259, 22.427], [7.141, 0.002, 20.845], [8.846, 9.31, 19.116], [1.889, 10.463, 22.799], [9.07, 2.537, 13.594], [7.138, 7.976, 21.028], [5.133, 2.337, 15.769], [0.149, 9.585, 17.213], [7.759, 6.347, 16.866], [1.797, 8.221, 17.311], [3.687, 10.408, 18.778], [0.25, 5.598, 18.702], [1.93, 2.939, 17.418], [3.629, 5.253, 20.836], [8.618, 2.724, 17.258], [8.894, 3.841, 21.321], [8.887, 5.216, 22.788], [1.824, 9.342, 19.17], [5.421, 4.326, 19.325], [8.896, 10.463, 22.797], [5.391, 10.464, 22.8], [5.388, 9.094, 21.328], [3.793, 5.428, 18.786], [3.638, 0.002, 20.844], [2.715, 6.483, 15.937], [0.143, 2.726, 21.038], [3.634, 6.504, 22.421], [1.891, 3.843, 21.324], [0.1, 0.359, 18.712], [0.142, 0.004, 20.84], [0.137, 7.978, 21.031], [5.394, 2.406, 22.847], [1.883, 7.656, 22.851], [8.883, 4.087, 18.798], [5.331, 6.706, 18.316], [5.461, 9.254, 19.29], [3.642, 1.257, 22.427], [9.056, 3.423, 15.478], [4.083, 7.33, 14.107], [6.67, 3.865, 17.157], [1.893, 2.406, 22.854], [5.389, 7.654, 22.849], [8.953, 6.603, 19.05], [7.283, 1.059, 16.772], [7.136, 6.506, 22.416], [8.722, 1.305, 18.873], [7.133, 5.252, 20.832], [7.507, 9.865, 15.281], [8.889, 9.094, 21.324], [0.143, 1.255, 22.428], [8.738, 0.769, 14.515], [6.91, 9.035, 17.235], [8.856, 7.935, 17.437], [7.145, 2.727, 21.034], [8.884, 7.656, 22.848], [0.062, 1.936, 17.331], [1.918, 4.076, 19.225], [1.887, 9.094, 21.324], [3.636, 7.977, 21.037], [5.255, 1.072, 18.222], [5.134, 5.08, 15.289], [1.887, 5.214, 22.798], [8.892, 2.407, 22.854], [0.142, 6.964, 17.046], [0.137, 6.508, 22.421], [3.835, 8.877, 17.47], [1.993, 8.864, 15.381], [2.072, 6.64, 18.716], [0.572, 2.395, 13.522], [5.783, 1.544, 16.852], [2.135, 2.508, 15.487], [5.255, 8.081, 13.523], [0.642, 0.231, 14.943], [8.924, 5.76, 14.626], [2.822, 7.746, 14.878], [3.818, 4.038, 17.262], [4.088, 6.113, 15.085], [5.291, 8.266, 17.987], [2.174, 1.233, 18.483], [8.852, 8.484, 15.412], [1.468, 5.491, 15.896]]}, "structure_after_r2SCAN": {"cell_angstrom": [10.5, 10.5, 28.0], "elements": "O Si O O O Si Si Si Si O O Si O O O O Si O O O O O O Si O Si O O O O O Si O O O O Si O O Si O O Si O Si Si O O O Si Si Si Si O Si Si O Si O O O Si Si O O O O O O O O O O Hf O O O Hf Hf Hf O O O Hf O O O O Hf Hf Hf Hf O Hf Hf O O O O O Hf Hf O O O Hf Hf Hf O O O O O O O Hf O O O O O O O Hf O O Hf Hf Hf O O Hf O O O O Hf O O O O O O Hf O O O O Be O Be Sr Sr Be O Be Be O O Be", "tags": "1001110111111100000110001101011101111010101110000101000111010000011100012222111221212111111121221122212122212222111211122112121221112211221122121111111111111111", "positions_angstrom": [[6.975, 8.851, 14.184], [4.524, 10.298, 5.809], [1.972, 4.996, 6.355], [3.254, 10.451, 9.842], [4.292, 6.123, 10.386], [3.988, 2.889, 12.103], [3.104, 3.962, 6.925], [0.47, 5.864, 11.52], [5.834, 9.225, 11.154], [0.974, 8.599, 10.077], [10.264, 4.83, 12.471], [0.73, 8.753, 11.67], [4.564, 9.772, 11.987], [7.364, 3.61, 10.699], [4.598, 0.019, 7.447], [3.506, 0.895, 5.146], [0.924, 6.164, 6.82], [7.426, 4.479, 6.202], [9.435, 8.549, 8.519], [1.79, 5.335, 10.649], [7.178, 9.986, 11.478], [1.912, 10.171, 6.75], [0.801, 6.593, 8.389], [9.848, 1.529, 6.153], [0.892, 7.287, 12.359], [2.06, 3.521, 14.242], [3.828, 8.836, 5.585], [8.924, 1.431, 12.006], [4.62, 3.964, 6.258], [3.288, 3.825, 13.207], [3.795, 3.568, 10.655], [10.456, 7.58, 9.317], [3.237, 8.404, 8.103], [5.563, 2.645, 12.384], [1.471, 4.946, 14.719], [6.014, 5.201, 12.261], [3.205, 10.495, 11.47], [7.57, 10.186, 7.402], [7.864, 3.656, 13.374], [2.565, 8.672, 6.629], [9.759, 9.412, 11.894], [9.697, 3.078, 6.56], [6.768, 3.732, 12.225], [5.979, 7.71, 11.819], [5.758, 6.242, 11.062], [2.15, 1.126, 6.028], [9.974, 0.565, 7.466], [9.91, 5.659, 6.436], [6.497, 2.114, 6.789], [3.224, 4.924, 9.988], [7.138, 0.727, 6.218], [8.7, 0.04, 11.317], [8.919, 4.444, 6.908], [8.658, 4.427, 8.526], [4.135, 9.626, 8.732], [7.314, 4.579, 9.414], [5.441, 9.102, 9.581], [5.97, 3.703, 16.349], [6.092, 4.233, 8.404], [1.906, 9.781, 12.174], [2.488, 2.455, 6.924], [8.942, 10.105, 8.284], [6.124, 3.7, 6.861], [1.508, 7.546, 6.146], [8.492, 1.073, 5.374], [6.935, 6.079, 9.958], [8.841, 0.251, 9.729], [9.887, 6.563, 10.446], [3.309, 4.565, 8.39], [6.03, 0.002, 5.273], [0.724, 1.404, 5.296], [3.218, 1.466, 12.072], [4.476, 2.566, 21.122], [6.226, 3.683, 21.403], [0.979, 5.093, 20.921], [6.219, 5.054, 22.872], [1.468, 4.38, 17.17], [7.988, -0.109, 18.756], [7.94, 5.26, 18.647], [7.978, 1.1, 22.512], [7.976, -0.157, 20.931], [9.704, 9.165, 19.229], [2.725, 10.304, 22.884], [9.515, 2.45, 13.623], [7.973, 7.817, 21.114], [5.897, 2.181, 15.864], [0.907, 9.375, 17.301], [8.513, 6.24, 16.988], [2.586, 8.084, 17.369], [4.496, 10.287, 18.858], [1.049, 5.444, 18.818], [2.694, 2.82, 17.423], [4.464, 5.094, 20.921], [9.451, 2.588, 17.312], [9.729, 3.682, 21.406], [9.722, 5.056, 22.873], [2.634, 9.209, 19.25], [6.226, 4.142, 19.41], [9.731, 10.304, 22.883], [6.226, 10.304, 22.886], [6.223, 8.934, 21.413], [4.562, 5.206, 18.888], [4.473, -0.158, 20.929], [3.371, 6.348, 15.99], [0.978, 2.567, 21.124], [4.469, 6.345, 22.507], [2.726, 3.684, 21.41], [0.9, 0.176, 18.784], [0.978, -0.156, 20.925], [0.972, 7.818, 21.116], [6.23, 2.247, 22.932], [2.718, 7.497, 22.936], [9.648, 3.936, 18.892], [6.078, 6.515, 18.445], [6.295, 9.078, 19.351], [4.477, 1.097, 22.512], [9.601, 3.308, 15.501], [4.788, 7.201, 14.213], [7.408, 3.761, 17.225], [2.729, 2.246, 22.94], [6.224, 7.494, 22.934], [9.818, 6.486, 19.107], [8.116, 0.993, 16.858], [7.971, 6.347, 22.502], [9.562, 1.164, 18.97], [7.969, 5.093, 20.917], [8.316, 9.673, 15.307], [9.724, 8.935, 21.409], [0.978, 1.095, 22.513], [9.474, 0.63, 14.536], [7.947, 8.994, 17.272], [9.688, 7.806, 17.492], [7.98, 2.568, 21.119], [9.719, 7.496, 22.933], [0.842, 1.714, 17.317], [2.745, 3.892, 19.294], [2.722, 8.935, 21.41], [4.471, 7.817, 21.122], [6.093, 0.917, 18.312], [5.815, 4.94, 15.358], [2.723, 5.055, 22.883], [9.727, 2.247, 22.939], [0.978, 6.748, 17.009], [0.972, 6.348, 22.506], [4.612, 8.698, 17.593], [2.797, 8.815, 15.483], [2.865, 6.476, 18.781], [1.01, 2.464, 13.585], [6.62, 1.452, 16.956], [2.73, 2.608, 15.448], [5.934, 7.957, 13.599], [1.408, 0.234, 14.982], [9.419, 5.716, 14.65], [3.543, 7.633, 14.974], [4.58, 3.86, 17.337], [4.736, 5.954, 15.158], [5.867, 8.02, 18.248], [3.003, 1.068, 18.421], [9.657, 8.292, 15.408], [1.874, 5.566, 16.078]]}, "run_times": ["melt and quench of 2 cells with the learned potential PET-MAD, 64 runs (160 atoms): 2,404 to 5,234 s each on 4 vCPUs (AMD EPYC, Intel Xeon).", "r²SCAN relaxation, 128 runs (160 atoms): 104 to 851 s each on 16 vCPUs (AMD EPYC, Intel Xeon).", "HSE06 single point, 4 runs (160 atoms): 372 to 573 s each on 16 vCPUs (AMD EPYC, Intel Xeon)."]}